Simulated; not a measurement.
{"formula": "CaCO3", "space_group": "R-3c", "property": "the elastic constants, and the bulk, shear and Young's moduli", "method": {"name": "small strains, starting from the crystal as relaxed in vdW-DF-cx", "program": "VASP 6.6.1", "run_in": "vdW-DF-cx", "as_run": ["VASP strained the relaxed crystal, in vdW-DF-cx."], "by_quantity": ["bulk modulus: vdW-DF-cx, Hill's mean"], "in_general": "The cell is strained slightly along each independent direction, its atoms are relaxed, and the elastic constants are read from the stresses, in the ground state's own method and magnetic order. The moduli are Hill's means for a dense polycrystal at 0 K. They say how a perfect crystal gives at first, and nothing of when it yields or breaks. Our DFT code, VASP or ABINIT gives the forces and stresses, and our own scripts fit the constants to them. Outside our DFT code they also relax the atoms, and they correct VASP's stress for its cutoff."}, "notes": ["VASP strained the relaxed crystal, in vdW-DF-cx."], "caution": "Some of these results are doubtful; see the notes after them.", "structure": {"cell": {"a": 5.008, "c": 16.889}, "sites": [["Ca", "6b", 0, 0, 0], ["C", "6a", 0, 0, 0.25], ["O", "18e", 0.2586, 0, 0.25]], "relaxed_in": "vdW-DF-cx", "starting_structure": "a measured one from the Crystallography Open Database"}, "values": {"bulk_modulus_in_GPa": 79, "shear_modulus_in_GPa": 33, "Young's_modulus_in_GPa": 86}, "notes_on_the_results": {"notes": ["Elastic constants in GPa (atoms relaxed under strains of about 1%, x along a and y in the plane of a and b): C₁₁ = 154, C₁₂ = 62.3, C₁₃ = 57.2, C₃₃ = 84.0, C₄₄ = 34.5, C₁₄ = 20.6.", "A polycrystal, by Hill's mean: bulk modulus 78.9 GPa, shear modulus 32.5 GPa, Young's modulus 85.7 GPa, Poisson's ratio 0.32. The crystal is so anisotropic that the mean is only a rough guide, since Reuss's and Voigt's bounds put the shear modulus between 27.6 and 37.4 GPa."]}, "run_times": {"this_calculation": ["The learned potential PET-OMat, finite-difference Hessian to precondition DFT's relaxation, 5 runs (10 atoms): 10 to 13 s each on 4 vCPUs, summing to 58 s.", "VASP, vdW-DF-cx relaxation in a fixed cell for the elastic constants, 5 runs (10 atoms, 196 k-points): from 58 s (2 steps) to 3.2 min (3 steps) on 16 vCPUs, summing to 12 min.", "Together these used 3.3 vCPU-hours."]}}